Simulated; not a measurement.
{"conductor": "RuAl (CsCl type)", "space_group": "Pm-3m (221)", "shape": "a free-standing (110) film", "atoms_in_the_bare_cut's_repeat": "Al5Ru5", "cover_on_the_upper_face": "Cl", "nominal_thickness_nm_at_r²SCAN's_lattice": 1.05, "series": ["The (110) films of RuAl (CsCl type), with Cl on the upper face", "Covers on the 1.05 nm (110) film of RuAl (CsCl type)"], "about": "The ballistic conductance counts the channels that are open along the current, with the atoms at rest. It's the most that this perfect periodic structure could pass, with ideal contacts, and isn't a resistivity: a real line conducts far less once it's longer than a mean free path, and roughness can scatter its surface's states most.", "method": "Plane-wave PAW DFT in VASP, in r²SCAN, PBEsol and RPBE, at 450 eV, with the datasets Al, Cl and Ru_pv, about 13 Å of vacuum and no dipole correction. The structure is r²SCAN's, and in PBEsol and RPBE it's scaled evenly to that method's own bulk volume, without being relaxed again. The self-consistent run, which gives the work function, has a Gaussian smearing of 0.06 eV, and k-points that span 60 Å or more. In its fixed potential we took the bands and their slopes at 176 k-points in r²SCAN. Our own script then continued each level linearly across its cell of that mesh, found the chemical potential at 300 K, and averaged the number of open channels over the electrons' energies. The bulk's values are calculated likewise, along the same direction. The nominal thickness is that of a layer that holds the conductor's atoms at the bulk's mean volume for an atom. The adsorption energy is over the bare film and half of a molecule of Cl2, at 0 K and with no zero-point energy, so a negative one binds. 1 fΩ m² is 10⁻¹⁵ Ω m², and one quantum is 77.5 µS.", "structure_found_by": "It's a flat cut through the crystal. It keeps r²SCAN's bulk lattice along its plane, in the shortest repeat. PBEsol relaxed all its atoms, both as cut and from a shaken start with no symmetry. The shaken one ended no lower, to within 5 meV, so r²SCAN then relaxed the other. Longer repeats and other packings weren't searched, so it needn't be the lowest form, and a real film might reconstruct or break up. One Cl atom in each repeat was then set on the upper face at 6 places in turn, and the whole film was shaken and relaxed in PBEsol. Those ended up to 0.24 eV apart, and r²SCAN relaxed the lowest, in any symmetry that it nearly had and that cost it no energy. It did the same for the next that was over 0.02 eV higher, and this is the lower of the two. Other coverages, other orders and starts beneath the face weren't tried. The cover has one atom in each repeat of the bare film, or 7.9 per nm². It's perfectly ordered, so it changes the bands but scatters nothing. Its atoms lie 3.0 Å apart, in rows that are 4.2 Å apart and run at 0° to [001] and 90° to [1-10]. r²SCAN's relaxation has 0.1 eV of smearing, and k-points that span 40 Å or more. With those it also tried a start with parallel moments and one with mixed signs. The cell is 0.008 eV lower with moments, so it was relaxed again with them, and the other methods start from those. Each method's final run also started from larger moments, whose state is taken, with no further relaxation, if it's over 3 meV lower. Another magnetic order may be lower still. The bare film, with which it's compared, is magnetic.", "tests": "Our sums gave free electrons' exact conductance within 1% in one, two and three dimensions, but they can miscount at a node or a small gap, usually upwards, unless the mesh there is very fine. Several metals' bulk conductances are within about 1% of those that a second code, our DFT code, gave by another method, and CoSi's and CuAl2's within 3%. A finer mesh moved most tested bulks' by at most about 1%. In seven films, of Cu, Ru, Mo, NiAl, MoP, CoSi and NbAs, a cutoff of 600 eV, 5 Å more vacuum, denser k-points or a finer mesh for the bands moved r²SCAN's conductance by at most 1.1%, its excess energy by 0.4% and its work function by 0.03 eV (0.7%). ", "lab_check": "The conductance hasn't been checked against measurements. The work functions missed our check, on 24 clean faces of ten elements, in films of 1.5 nm or more, against Derry, Kern and Worth's recommended values (as arXiv:1902.07811 quotes them). On average r²SCAN's were 0.28 eV (5.9%) off, PBEsol's 0.20 eV (4.2%) and RPBE's 0.41 eV (8.7%), mostly too low, where our mark was 5%. Their changes between faces were 38 to 43% off, against a mark of 35%, though about 89% had the right sign.", "doubts": ["Some of these results are doubtful; see the notes after them."], "results": {"r²SCAN": {"ballistic_conductance_along": {"[001]": {"in_quanta_of_2e2_over_h_per_nm_of_width": 15.1, "per_area_of_the_cross_section_per_fOhm_m2": 1.11, "the_bulk's_per_fOhm_m2": 1.27, "over_the_bulk's": 0.873, "over_the_bare_film's": 0.983, "quanta_with_the_chemical_potential_shifted_by_eV": {"-0.2": 17.1, "-0.1": 16.2, "+0.1": 13.3, "+0.2": 11.3}, "percent_in_the_up_spin": 46, "conductivity_over_the_bulk's_if_all_states_had_one_lifetime": 0.648}, "[1-10]": {"in_quanta_of_2e2_over_h_per_nm_of_width": 10.2, "per_area_of_the_cross_section_per_fOhm_m2": 0.75, "the_bulk's_per_fOhm_m2": 1.36, "over_the_bulk's": 0.551, "over_the_bare_film's": 0.818, "quanta_with_the_chemical_potential_shifted_by_eV": {"-0.2": 12.2, "-0.1": 11.2, "+0.1": 8.62, "+0.2": 7.02}, "percent_in_the_up_spin": 41, "conductivity_over_the_bulk's_if_all_states_had_one_lifetime": 0.334}}, "density_of_states_at_the_chemical_potential_per_eV_and_atom_of_the_conductor": 0.847, "the_bulk's_density_of_states": 0.773, "mean_of_the_two_faces'_work_functions_eV": 4.73, "adsorption_energy_eV_per_atom": -2.05, "moments_in_the_atoms'_spheres_muB": {"least": -0.02, "most": 0.48, "sum": 0.93}}, "PBEsol": {"lengths_scaled_by": 0.9978, "ballistic_conductance_along": {"[001]": {"in_quanta_of_2e2_over_h_per_nm_of_width": 16.1, "per_area_of_the_cross_section_per_fOhm_m2": 1.18, "the_bulk's_per_fOhm_m2": 1.28, "over_the_bulk's": 0.924, "over_the_bare_film's": 1.01, "quanta_with_the_chemical_potential_shifted_by_eV": {"-0.2": 17.7, "-0.1": 17.2, "+0.1": 14.3, "+0.2": 11.2}, "conductivity_over_the_bulk's_if_all_states_had_one_lifetime": 0.633}, "[1-10]": {"in_quanta_of_2e2_over_h_per_nm_of_width": 10.6, "per_area_of_the_cross_section_per_fOhm_m2": 0.778, "the_bulk's_per_fOhm_m2": 1.37, "over_the_bulk's": 0.568, "over_the_bare_film's": 0.844, "quanta_with_the_chemical_potential_shifted_by_eV": {"-0.2": 11.7, "-0.1": 11.7, "+0.1": 8.38, "+0.2": 6.49}, "conductivity_over_the_bulk's_if_all_states_had_one_lifetime": 0.31}}, "density_of_states_at_the_chemical_potential_per_eV_and_atom_of_the_conductor": 0.998, "the_bulk's_density_of_states": 0.794, "mean_of_the_two_faces'_work_functions_eV": 4.73, "adsorption_energy_eV_per_atom": -1.95, "moments_in_the_atoms'_spheres_muB": "none"}, "RPBE": {"lengths_scaled_by": 1.0125, "ballistic_conductance_along": {"[001]": {"in_quanta_of_2e2_over_h_per_nm_of_width": 15.7, "per_area_of_the_cross_section_per_fOhm_m2": 1.14, "the_bulk's_per_fOhm_m2": 1.24, "over_the_bulk's": 0.919, "over_the_bare_film's": 1.02, "quanta_with_the_chemical_potential_shifted_by_eV": {"-0.2": 17.9, "-0.1": 17.1, "+0.1": 13.3, "+0.2": 10.6}, "conductivity_over_the_bulk's_if_all_states_had_one_lifetime": 0.619}, "[1-10]": {"in_quanta_of_2e2_over_h_per_nm_of_width": 10.4, "per_area_of_the_cross_section_per_fOhm_m2": 0.758, "the_bulk's_per_fOhm_m2": 1.33, "over_the_bulk's": 0.571, "over_the_bare_film's": 0.836, "quanta_with_the_chemical_potential_shifted_by_eV": {"-0.2": 11.6, "-0.1": 11.6, "+0.1": 8.1, "+0.2": 6.23}, "conductivity_over_the_bulk's_if_all_states_had_one_lifetime": 0.316}}, "density_of_states_at_the_chemical_potential_per_eV_and_atom_of_the_conductor": 1.07, "the_bulk's_density_of_states": 0.855, "mean_of_the_two_faces'_work_functions_eV": 4.6, "adsorption_energy_eV_per_atom": -1.51, "moments_in_the_atoms'_spheres_muB": "none"}}, "agreement_on_the_conductance_per_area": {"[001]": {"range_across_methods_as_percent_of_their_mean": 7, "it_is": "below the bulk's in every method"}, "[1-10]": {"range_across_methods_as_percent_of_their_mean": 4, "it_is": "below the bulk's in every method"}}, "inside_the_film": {"about": "In r²SCAN. The shares of the conductance along [001] weigh each state by its projections on the atoms' spheres, which favour d orbitals.", "layers": 5, "spacings_of_the_top_layers_in_the_bulk_and_here_A": [[2.109, 2.036], [2.109, 2.117], [2.109, 2.099]], "the_cover": {"atoms_per_nm2": 7.9, "height_over_the_conductor's_highest_atom_A": 1.72, "bonds_within_1.25_times_its_shortest_A": {"Al": [2.4, 2.4], "Ru": [2.72, 2.72]}, "percent_of_the_conductance": 1.0}, "percent_of_the_conductance_by_layer_from_the_top": [["AlRu", 16.9], ["AlRu", 17.8], ["AlRu", 20.2], ["AlRu", 20.9], ["AlRu", 23.1]]}, "structure_in_r²SCAN": {"repeat_A": [[2.983, 0.0, 0.0], [0.0, 4.2186, 0.0]], "currents'_directions": {"[001]": [1.0, 0.0, 0.0], "[1-10]": [0.0, 1.0, 0.0]}, "atoms_A": [["Al", 1.565, 1.994, 7.53], ["Ru", 0.073, -0.116, 7.522], ["Al", 1.565, -0.121, 9.631], ["Ru", 0.073, 1.988, 9.612], ["Al", 1.565, 1.985, 11.706], ["Ru", 0.073, -0.125, 11.735], ["Al", 1.565, -0.13, 13.858], ["Ru", 0.073, 1.98, 13.817], ["Al", 1.565, 1.978, 15.792], ["Ru", 0.073, -0.131, 15.955], ["Cl", 0.073, 1.976, 17.677]], "their_moments_muB": [-0.02, 0.45, -0.01, 0.18, 0.0, 0.05, 0.0, 0.04, 0.0, 0.12, 0.0]}, "notes_on_the_results": {"doubts": ["It has moments in r²SCAN, unlike the bulk in these runs. r²SCAN tends to overestimate a metal's moments, so they may be too large or spurious.", "The methods differ by over half on the largest moment, which is part of their spread.", "Cl atoms this close in their rows probably repel one another, so they bind more weakly than in a sparser cover, and their overlap may be much of the change in conductance."]}, "run_times": ["r²SCAN relaxation of a bulk crystal, in VASP (2 atoms): 20 s on 16 vCPUs (AMD EPYC).", "r²SCAN bands of a bulk crystal, in VASP (2 atoms): 431 s on 16 vCPUs (Intel Xeon).", "PBEsol relaxation of a bulk crystal, in VASP, 2 runs (2 atoms): 6 to 12 s each on 16 vCPUs (AMD EPYC, Intel Xeon).", "PBEsol bands of a bulk crystal, in VASP (2 atoms): 132 s on 16 vCPUs (Intel Xeon).", "RPBE relaxation of a bulk crystal, in VASP, 2 runs (2 atoms): 7 to 16 s each on 16 vCPUs (AMD EPYC).", "RPBE bands of a bulk crystal, in VASP (2 atoms): 176 s on 16 vCPUs (Intel Xeon).", "PBEsol relaxation of a film, in VASP, 10 runs (10 to 11 atoms): 59 to 1,181 s each on 16 vCPUs (AMD EPYC).", "r²SCAN relaxation of a film, in VASP, 6 runs (10 to 11 atoms): 289 to 1,405 s each on 16 vCPUs (AMD EPYC, Intel Xeon).", "r²SCAN single point of a film, in VASP, 9 runs (10 to 11 atoms): 436 to 1,303 s each on 16 vCPUs (AMD EPYC).", "r²SCAN bands of a film, in VASP, 2 runs (10 to 11 atoms): 3,180 to 4,896 s each on 16 vCPUs (AMD EPYC, Intel Xeon).", "r²SCAN single point of a bulk crystal, in VASP (2 atoms): 220 s on 16 vCPUs (AMD EPYC).", "PBEsol bands of a film, in VASP, 2 runs (10 to 11 atoms): 1,012 to 1,177 s each on 16 vCPUs (AMD EPYC).", "PBEsol single point of a film, in VASP, 3 runs (10 to 11 atoms): 286 to 468 s each on 16 vCPUs (AMD EPYC).", "PBEsol single point of a bulk crystal, in VASP (2 atoms): 42 s on 16 vCPUs (AMD EPYC).", "RPBE bands of a film, in VASP, 2 runs (10 to 11 atoms): 776 to 978 s each on 16 vCPUs (AMD EPYC).", "RPBE single point of a film, in VASP, 3 runs (10 to 11 atoms): 357 to 470 s each on 16 vCPUs (AMD EPYC).", "RPBE single point of a bulk crystal, in VASP (2 atoms): 80 s on 16 vCPUs (AMD EPYC).", "PBEsol relaxation of a film, in VASP, which ended unfinished (11 atoms): 1,958 s on 16 vCPUs (AMD EPYC).", "r²SCAN relaxation of a molecule, in VASP, 2 runs (2 atoms): 20 to 36 s each on 16 vCPUs (Intel Xeon).", "r²SCAN single point of a molecule, in VASP (2 atoms): 18 s on 16 vCPUs (AMD EPYC).", "PBEsol relaxation of a molecule, in VASP, 2 runs (2 atoms): 10 to 11 s each on 16 vCPUs (Intel Xeon).", "PBEsol single point of a molecule, in VASP (2 atoms): 6 s on 16 vCPUs (Intel Xeon).", "RPBE relaxation of a molecule, in VASP, 2 runs (2 atoms): 8 to 14 s each on 16 vCPUs (AMD EPYC).", "RPBE single point of a molecule, in VASP (2 atoms): 9 s on 16 vCPUs (AMD EPYC)."]}